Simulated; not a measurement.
{"formula": "Au4Ga2Sn", "space_group": "Cmmm", "property": "Bader charges", "method": {"name": "r²SCAN, with Bader's analysis of the density", "program": "our DFT code", "known_error": "In our tests on over 100 crystals, our DFT code's and VASP's mean charges of an element differed by 0.01 e in the median, and by about 0.3 e at most, in perchlorates, where our DFT code's match a calculation with all the electrons."}, "notes": ["A Bader charge is not an oxidation state: in a salt it's usually smaller, and in an alloy it also counts how the atoms share the space.", "Our own script averages the atoms' charges, and gives any maximum of the density on a bond between two like atoms of a non-metal or metalloid to those atoms.", "Electrons between the atoms, as in an electride, count as an atom's unless the density has a maximum there.", "The values leave out spin–orbit coupling."], "structure": {"cell": {"a": 7.6, "b": 10.097, "c": 3.562}, "sites": [["Au", "4g", 0.1949, 0, 0], ["Au", "4j", 0, 0.1951, 0.5], ["Ga", "4e", 0.25, 0.25, 0], ["Sn", "2c", 0.5, 0, 0.5]], "relaxed_in": "r²SCAN", "starting_structure": "a calculated one from the Alexandria database"}, "values": {"mean_charges_e": {"Au": -0.54, "Ga": 0.71, "Sn": 0.75}, "mean_basin_volumes_Å3": {"Au": 22.2, "Ga": 13.4, "Sn": 21.2}}, "ground_state": {"method": "r²SCAN", "program": "our DFT code", "energy_above_hull_meV_per_atom": 67, "magnetic_order": "none"}, "run_times": {"this_property": ["Our DFT code, r²SCAN single point with Bader charges (7 atoms, 660 k-points): 22 s on 4 vCPUs (AMD EPYC)."]}}